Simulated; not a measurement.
{"formula": "Ag2SnCl4", "space_group": "I4_1/amd", "property": "electric field gradients and quadrupole couplings", "method": {"name": "r²SCAN+rVV10", "program": "dft", "known_error": "In our tests on 74 crystals, 83 quadrupole couplings of various elements lay typically 10% from the measured ones, and within 25% four times in five, though small ones can be far off."}, "notes": ["The gradients are for atoms at rest. Vzz is the tensor's principal value of largest size. A coupling is the size of eQVzz/h, for the isotope's tabulated quadrupole moment Q (Stone, IAEA, INDC(NDS)-0833, 2021).", "Spin–orbit coupling is left out, which can move the gradients at and beside Sn. In our tests it moved some heavy elements' by next to nothing, and Bi's in Bi₂Se₃ by over half.", "The remaining notes are on the crystal's structure and ground state.", "r²SCAN+rVV10 puts Cu's and Ag's filled d levels too high, so such a compound's gap is typically 1 to 2 eV too narrow, and can close."], "caution": "Some of these results are doubtful; see the notes after them.", "structure": {"origin_choice": 2, "cell": {"a": 8.869, "c": 8.459}, "sites": [["Ag", "8c", 0, 0, 0], ["Sn", "4b", 0, 0.25, 0.375], ["Cl", "16h", 0, 0.0612, 0.6945]], "relaxed_in": "r²SCAN+rVV10", "starting_structure": "a calculated one from the Alexandria database"}, "values": {"sites": {"Ag": {"Vzz_1e21_V_per_m2": -4.47, "asymmetry": 0.99}, "Sn": {"Vzz_1e21_V_per_m2": 9.33, "asymmetry": 0.0}, "Cl": {"Vzz_1e21_V_per_m2": 2.92, "asymmetry": 0.94, "Vzz_axis": "at 45° to its shortest bond (to Ag)", "isotope": "35Cl", "quadrupole_coupling_size_MHz": 5.76, "highest_NQR_line_MHz": 3.28}}}, "ground_state": {"method": "r²SCAN+rVV10", "program": "dft", "energy_above_hull_meV_per_atom": 43, "magnetic_order": "none"}, "notes_on_the_results": {"notes": ["By Löwdin's projections, Cl's p orbital along the axis of Vzz holds 1.79 electrons, and the two across it 1.86 each on average. These counts move charge from anions to cations, so they compare only between sites with like neighbours, and to about 0.03 electron. In our tests an imbalance of under 0.2 electron followed the gradient poorly.", "Where the asymmetry is near 1, Vzz's sign and axis say little."]}, "run_times": {"this_property": ["r²SCAN+rVV10 single point with electric field gradients (14 atoms, 5×5×5 k-mesh): 25 s on 4 vCPUs (Intel Xeon).", "r²SCAN+rVV10 single point (14 atoms, 5×5×5 k-mesh): 33 s on 4 vCPUs (Intel Xeon).", "Together these used 3.9 vCPU-minutes."]}}